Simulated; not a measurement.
{"series": "A free film of a compound in the phase zinc blende (F-43m) with (110) faces, 10 layers of cations thick, in a 2×2 cell, at its crystal's own lattice, with 3 × (H2O taken up) on each face of the cell", "what_changes": "the compound", "about": "These values are gathered from the members' own records, and the series may have further members that aren't given here. A pair of members is compared in the methods that have both. The methods disagree on it if two put it in opposite orders, each by more than any stated margin, and it's otherwise too close to tell if one is within that margin. Signs are counted likewise. A percentage is null where the mean size is within the margin. Agreement between methods doesn't show that they're right.", "quantities": [{"quantity": "the mean surface energy of its two faces, against free H2O at 0 K, in J/m²", "methods_and_checks": ["Single points, in VASP unless another code is named, on r²SCAN+rVV10 structures that the learned potential PET-MAD searched, at 0 K with static nuclei. One-shot HSE06 is HSE06's energy and levels on r²SCAN+rVV10's orbitals, without self-consistency. r²SCAN+rVV10's adsorption energies of water, with no vibrations, against 10 heats measured on oxides' powders: 39% off on average (our mark is 25%), and 10 are too large in size; the changes between them are 59% off (mark 50%), and 26 of 33 go the right way. This missed our marks. r²SCAN+rVV10's adsorption energies of water and ammonia, with no vibrations, against 6 from thermal desorption off single faces of TiO2 and MgO: 24% off on average (our mark is 25%), and 5 are too large in size; the changes between them are 40% off (mark 50%), and 6 of 6 go the right way. This met our marks. r²SCAN+rVV10's surface energies with water, against 7 measured on powders: 62% off on average (our mark is 25%), and 0 are too large in size; the changes between them are 92% off (mark 50%), and 13 of 17 go the right way. This missed our marks. A search with twice the effort, from another seed, found a lower form, by over 0.02 J/m², in 3 of 34 films with an ending or moved ions that keep their phase. The largest gain was 0.09 J/m², or 8% of their mean surface energy. The records give the forms so found, but a film with no such start may have missed as much."], "members": [{"member": "AlN", "r²SCAN+rVV10": -0.435, "r²SCAN": -0.535, "PBEsol": -0.408, "LDA": -0.579, "one-shot HSE06": -0.397}, {"member": "GaN", "r²SCAN+rVV10": 0.086, "r²SCAN": -0.039, "PBEsol": 0.001, "LDA": -0.113, "one-shot HSE06": 0.034}, {"member": "ZnO", "r²SCAN+rVV10": 0.157, "r²SCAN": 0.08, "PBEsol": 0.049, "LDA": -0.065, "one-shot HSE06": 0.074}], "agreement": {"margin": 0.02, "all methods": {"on_each_member's_sign": {"agree": 1, "disagree": 2}, "on_each_pair's_order": {"agree": 3, "disagree": 0}}, "r²SCAN against r²SCAN+rVV10": {"on_each_member's_sign": {"agree": 2, "disagree": 1}, "on_each_pair's_order": {"agree": 3, "disagree": 0}, "mean_difference": -0.101, "mean_absolute_difference_as_percent_of_the_mean_size": 44.5, "mean_absolute_difference_in_changes_between_members_as_percent_of_their_mean_size": 8.1}, "PBEsol against r²SCAN+rVV10": {"on_each_member's_sign": {"agree": 2, "disagree": 0, "too_close_to_tell": 1}, "on_each_pair's_order": {"agree": 3, "disagree": 0}, "mean_difference": -0.0553, "mean_absolute_difference_as_percent_of_the_mean_size": 32.4, "mean_absolute_difference_in_changes_between_members_as_percent_of_their_mean_size": 22.8}, "LDA against r²SCAN+rVV10": {"on_each_member's_sign": {"agree": 1, "disagree": 2}, "on_each_pair's_order": {"agree": 3, "disagree": 0}, "mean_difference": -0.188, "mean_absolute_difference_as_percent_of_the_mean_size": 83.3, "mean_absolute_difference_in_changes_between_members_as_percent_of_their_mean_size": 13.2}, "one-shot HSE06 against r²SCAN+rVV10": {"on_each_member's_sign": {"agree": 3, "disagree": 0}, "on_each_pair's_order": {"agree": 3, "disagree": 0}, "mean_difference": -0.0323, "mean_absolute_difference_as_percent_of_the_mean_size": 25.5, "mean_absolute_difference_in_changes_between_members_as_percent_of_their_mean_size": 20.4}}}, {"quantity": "the film's energy over the compound's usual crystal, against free H2O at 0 K, in meV per cation", "methods_and_checks": ["Single points, in VASP unless another code is named, on r²SCAN+rVV10 structures that the learned potential PET-MAD searched, at 0 K with static nuclei. One-shot HSE06 is HSE06's energy and levels on r²SCAN+rVV10's orbitals, without self-consistency. r²SCAN+rVV10's adsorption energies of water, with no vibrations, against 10 heats measured on oxides' powders: 39% off on average (our mark is 25%), and 10 are too large in size; the changes between them are 59% off (mark 50%), and 26 of 33 go the right way. This missed our marks. r²SCAN+rVV10's adsorption energies of water and ammonia, with no vibrations, against 6 from thermal desorption off single faces of TiO2 and MgO: 24% off on average (our mark is 25%), and 5 are too large in size; the changes between them are 40% off (mark 50%), and 6 of 6 go the right way. This met our marks. r²SCAN+rVV10's surface energies with water, against 7 measured on powders: 62% off on average (our mark is 25%), and 0 are too large in size; the changes between them are 92% off (mark 50%), and 13 of 17 go the right way. This missed our marks. A search with twice the effort, from another seed, found a lower form, by over 0.02 J/m², in 3 of 34 films with an ending or moved ions that keep their phase. The largest gain was 0.09 J/m², or 8% of their mean surface energy. The records give the forms so found, but a film with no such start may have missed as much."], "members": [{"member": "AlN", "r²SCAN+rVV10": -25.5, "r²SCAN": -41.9, "PBEsol": -23.8, "LDA": -51.9, "one-shot HSE06": -15.4}, {"member": "GaN", "r²SCAN+rVV10": 29.0, "r²SCAN": 6.9, "PBEsol": 12.0, "LDA": -8.7, "one-shot HSE06": 24.0}, {"member": "ZnO", "r²SCAN+rVV10": 45.8, "r²SCAN": 32.3, "PBEsol": 22.8, "LDA": 1.4, "one-shot HSE06": 36.2}], "agreement": {"margin": 3.0, "all methods": {"on_each_member's_sign": {"agree": 1, "disagree": 1, "too_close_to_tell": 1}, "on_each_pair's_order": {"agree": 3, "disagree": 0}}, "r²SCAN against r²SCAN+rVV10": {"on_each_member's_sign": {"agree": 3, "disagree": 0}, "on_each_pair's_order": {"agree": 3, "disagree": 0}, "mean_difference": -17.3, "mean_absolute_difference_as_percent_of_the_mean_size": 51.8, "mean_absolute_difference_in_changes_between_members_as_percent_of_their_mean_size": 12.1}, "PBEsol against r²SCAN+rVV10": {"on_each_member's_sign": {"agree": 3, "disagree": 0}, "on_each_pair's_order": {"agree": 3, "disagree": 0}, "mean_difference": -12.8, "mean_absolute_difference_as_percent_of_the_mean_size": 41.6, "mean_absolute_difference_in_changes_between_members_as_percent_of_their_mean_size": 34.6}, "LDA against r²SCAN+rVV10": {"on_each_member's_sign": {"agree": 1, "disagree": 1, "too_close_to_tell": 1}, "on_each_pair's_order": {"agree": 3, "disagree": 0}, "mean_difference": -36.2, "mean_absolute_difference_as_percent_of_the_mean_size": 108.2, "mean_absolute_difference_in_changes_between_members_as_percent_of_their_mean_size": 25.2}, "one-shot HSE06 against r²SCAN+rVV10": {"on_each_member's_sign": {"agree": 3, "disagree": 0}, "on_each_pair's_order": {"agree": 3, "disagree": 0}, "mean_difference": -1.5, "mean_absolute_difference_as_percent_of_the_mean_size": 24.6, "mean_absolute_difference_in_changes_between_members_as_percent_of_their_mean_size": 27.6}}}, {"quantity": "the film's gap, in eV", "methods_and_checks": ["Single points, in VASP unless another code is named, on r²SCAN+rVV10 structures that the learned potential PET-MAD searched, at 0 K with static nuclei. One-shot HSE06 is HSE06's energy and levels on r²SCAN+rVV10's orbitals, without self-consistency. The crystals' ionisation energies in HSE06, one-shot or self-consistent, against 9 from photoemission on oxides and GaN: 7% off on average (our mark is 10%), and 3 are too large in size; the changes between them are 71% off (mark 50%), and 24 of 27 go the right way. This missed our marks. A search with twice the effort, from another seed, found a lower form, by over 0.02 J/m², in 3 of 34 films with an ending or moved ions that keep their phase. The largest gain was 0.09 J/m², or 8% of their mean surface energy. The records give the forms so found, but a film with no such start may have missed as much. With hydrogen on the faces, the levels depend on which of several nearly tied arrangements is lowest. In 33 of our first 94 watered films with several forms, those within 0.1 eV of each other differed by over 0.5 eV in the vacuum's step, and by up to 1.9 eV, or 30% of an ionisation energy. One-shot gaps are wider than self-consistent ones by 10% in TiO2, 32% in CeO2, and within 5% of them in our other compounds that had both."], "members": [{"member": "AlN", "r²SCAN+rVV10": 2.99, "one-shot HSE06": 3.68}, {"member": "GaN", "r²SCAN+rVV10": 2.13, "one-shot HSE06": 3.09}, {"member": "ZnO", "r²SCAN+rVV10": 1.42, "one-shot HSE06": 2.76}], "agreement": {"margin": 0.05, "one-shot HSE06 against r²SCAN+rVV10": {"on_each_member's_sign": {"agree": 3, "disagree": 0}, "on_each_pair's_order": {"agree": 3, "disagree": 0}, "mean_difference": 0.997, "mean_absolute_difference_as_percent_of_the_mean_size": 45.7, "mean_absolute_difference_in_changes_between_members_as_percent_of_their_mean_size": 41.4}}}, {"quantity": "the crystal's ionisation energy through the film's faces, as their mean, in eV", "methods_and_checks": ["Single points, in VASP unless another code is named, on r²SCAN+rVV10 structures that the learned potential PET-MAD searched, at 0 K with static nuclei. One-shot HSE06 is HSE06's energy and levels on r²SCAN+rVV10's orbitals, without self-consistency. The crystals' ionisation energies in HSE06, one-shot or self-consistent, against 9 from photoemission on oxides and GaN: 7% off on average (our mark is 10%), and 3 are too large in size; the changes between them are 71% off (mark 50%), and 24 of 27 go the right way. This missed our marks. A search with twice the effort, from another seed, found a lower form, by over 0.02 J/m², in 3 of 34 films with an ending or moved ions that keep their phase. The largest gain was 0.09 J/m², or 8% of their mean surface energy. The records give the forms so found, but a film with no such start may have missed as much. With hydrogen on the faces, the levels depend on which of several nearly tied arrangements is lowest. In 33 of our first 94 watered films with several forms, those within 0.1 eV of each other differed by over 0.5 eV in the vacuum's step, and by up to 1.9 eV, or 30% of an ionisation energy. One-shot gaps are wider than self-consistent ones by 10% in TiO2, 32% in CeO2, and within 5% of them in our other compounds that had both."], "members": [{"member": "AlN", "r²SCAN+rVV10": 6.5, "one-shot HSE06": 7.07}, {"member": "GaN", "r²SCAN+rVV10": 5.9, "one-shot HSE06": 6.44}, {"member": "ZnO", "r²SCAN+rVV10": 4.8, "one-shot HSE06": 5.85}], "agreement": {"margin": 0.05, "one-shot HSE06 against r²SCAN+rVV10": {"on_each_member's_sign": {"agree": 3, "disagree": 0}, "on_each_pair's_order": {"agree": 3, "disagree": 0}, "mean_difference": 0.72, "mean_absolute_difference_as_percent_of_the_mean_size": 12.6, "mean_absolute_difference_in_changes_between_members_as_percent_of_their_mean_size": 30.0}}}, {"quantity": "the energy of the change from the bare film, against free H2O at 0 K, in eV for each (H2O taken up)", "methods_and_checks": ["Single points, in VASP unless another code is named, on r²SCAN+rVV10 structures that the learned potential PET-MAD searched, at 0 K with static nuclei. One-shot HSE06 is HSE06's energy and levels on r²SCAN+rVV10's orbitals, without self-consistency. r²SCAN+rVV10's adsorption energies of water, with no vibrations, against 10 heats measured on oxides' powders: 39% off on average (our mark is 25%), and 10 are too large in size; the changes between them are 59% off (mark 50%), and 26 of 33 go the right way. This missed our marks. r²SCAN+rVV10's adsorption energies of water and ammonia, with no vibrations, against 6 from thermal desorption off single faces of TiO2 and MgO: 24% off on average (our mark is 25%), and 5 are too large in size; the changes between them are 40% off (mark 50%), and 6 of 6 go the right way. This met our marks. r²SCAN+rVV10's surface energies with water, against 7 measured on powders: 62% off on average (our mark is 25%), and 0 are too large in size; the changes between them are 92% off (mark 50%), and 13 of 17 go the right way. This missed our marks. A search with twice the effort, from another seed, found a lower form, by over 0.02 J/m², in 3 of 34 films with an ending or moved ions that keep their phase. The largest gain was 0.09 J/m², or 8% of their mean surface energy. The records give the forms so found, but a film with no such start may have missed as much."], "members": [{"member": "AlN", "r²SCAN+rVV10": -3.566, "r²SCAN": -3.453, "PBEsol": -3.211, "LDA": -3.553, "one-shot HSE06": -3.201}, {"member": "GaN", "r²SCAN+rVV10": -2.59, "r²SCAN": -2.465, "PBEsol": -2.309, "LDA": -2.665, "one-shot HSE06": -2.268}, {"member": "ZnO", "r²SCAN+rVV10": -1.438, "r²SCAN": -1.306, "PBEsol": -1.2, "LDA": -1.537, "one-shot HSE06": -1.157}], "agreement": {"margin": 0.03, "all methods": {"on_each_member's_sign": {"agree": 3, "disagree": 0}, "on_each_pair's_order": {"agree": 3, "disagree": 0}}, "r²SCAN against r²SCAN+rVV10": {"on_each_member's_sign": {"agree": 3, "disagree": 0}, "on_each_pair's_order": {"agree": 3, "disagree": 0}, "mean_difference": 0.123, "mean_absolute_difference_as_percent_of_the_mean_size": 4.9, "mean_absolute_difference_in_changes_between_members_as_percent_of_their_mean_size": 0.9}, "PBEsol against r²SCAN+rVV10": {"on_each_member's_sign": {"agree": 3, "disagree": 0}, "on_each_pair's_order": {"agree": 3, "disagree": 0}, "mean_difference": 0.291, "mean_absolute_difference_as_percent_of_the_mean_size": 11.5, "mean_absolute_difference_in_changes_between_members_as_percent_of_their_mean_size": 5.5}, "LDA against r²SCAN+rVV10": {"on_each_member's_sign": {"agree": 3, "disagree": 0}, "on_each_pair's_order": {"agree": 3, "disagree": 0}, "mean_difference": -0.0537, "mean_absolute_difference_as_percent_of_the_mean_size": 2.5, "mean_absolute_difference_in_changes_between_members_as_percent_of_their_mean_size": 5.3}, "one-shot HSE06 against r²SCAN+rVV10": {"on_each_member's_sign": {"agree": 3, "disagree": 0}, "on_each_pair's_order": {"agree": 3, "disagree": 0}, "mean_difference": 0.323, "mean_absolute_difference_as_percent_of_the_mean_size": 12.7, "mean_absolute_difference_in_changes_between_members_as_percent_of_their_mean_size": 3.9}}}, {"quantity": "the mean surface stress, in N/m", "methods_and_checks": ["Single points, in VASP unless another code is named, on r²SCAN+rVV10 structures that the learned potential PET-MAD searched, at 0 K with static nuclei. One-shot HSE06 is HSE06's energy and levels on r²SCAN+rVV10's orbitals, without self-consistency. It hasn't been checked against measurements. A search with twice the effort, from another seed, found a lower form, by over 0.02 J/m², in 3 of 34 films with an ending or moved ions that keep their phase. The largest gain was 0.09 J/m², or 8% of their mean surface energy. The records give the forms so found, but a film with no such start may have missed as much."], "members": [{"member": "AlN", "r²SCAN+rVV10": 1.55}, {"member": "GaN", "r²SCAN+rVV10": 1.2}, {"member": "ZnO", "r²SCAN+rVV10": 1.13}]}]}